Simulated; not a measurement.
{"formula": "Ba6Mo3O14", "space_group": "P3", "property": "a calculation that gave no result", "of": {"calculation": "the dielectric response"}, "method": {"name": "the dielectric response, for the crystal as relaxed in r²SCAN+U (U = 2.7 eV on Mo)", "program": "dft"}, "notes": ["Perturbation theory here doesn't take r²SCAN+U with spin. So this calculation moves atoms for the vibrations and the Born charges, and takes the electronic permittivity from HSE06, or failing that from PBEsol. It also repeats the whole in PBEsol, for comparison.", "The remaining notes are on the crystal's structure and ground state.", "The gap in r²SCAN+U may be too narrow, but a U on Mo or W can also open a gap in a crystal that is really a metal.", "r²SCAN+U can choose the wrong magnetic order, or give one to a crystal that really has none."], "caution": "The crystal's structure or ground state is in some doubt; see the notes after the results.", "structure": {"cell": {"a": 9.783, "c": 5.071}, "sites": [["Ba", "3d", 0.0044, 0.4312, 0], ["Ba", "3d", 0.3286, 0.2317, 0.5405], ["Mo", "1a", 0, 0, 0.0934], ["Mo", "1b", "1/3", "2/3", 0.5609], ["Mo", "1c", "2/3", "1/3", 0.2677], ["O", "1a", 0, 0, 0.7437], ["O", "1b", "1/3", "2/3", 0.212], ["O", "3d", 0.0597, 0.1917, 0.213], ["O", "3d", 0.2009, 0.7247, 0.685], ["O", "3d", 0.4618, 0.2741, 0.0516], ["O", "3d", 0.523, 0.1281, 0.4831]], "relaxed_in": "r²SCAN+U (U = 2.7 eV on Mo)", "starting_structure": "a calculated one from the Alexandria database"}, "ground_state": {"method": "r²SCAN+U", "program": "dft", "energy_above_hull_meV_per_atom": 94, "magnetic_order": "antiferromagnetic", "kind_of_order_is_decided_in_this_method": false}, "notes_on_the_results": {"notes": ["It was stopped before it finished.", "The remaining notes are on the crystal's structure and ground state.", "Started from a learned potential's guess instead, DFT relaxes the crystal into another form, with space group P1 and 18.38 Å³ per atom, which is 5 meV per atom lower."]}, "run_times": {"this_calculation": ["r²SCAN+U finite-difference Γ-point phonons with their ground state, unfinished (46 atoms, 36 k-points, spin-polarised): 5.0 h on 16 vCPUs (AMD EPYC)."]}}